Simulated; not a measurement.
{"formula": "Nb5SiB2", "space_group": "I4/mcm", "property": "electric field gradients and quadrupole couplings", "method": {"name": "r²SCAN", "program": "dft", "known_error": "In our tests on 74 crystals, 83 quadrupole couplings of various elements lay typically 10% from the measured ones, and within 25% four times in five, though small ones can be far off."}, "notes": ["The gradients are for atoms at rest. Vzz is the tensor's principal value of largest size. A coupling is the size of eQVzz/h, for the isotope's tabulated quadrupole moment Q (Stone, IAEA, INDC(NDS)-0833, 2021). A site's number counts its element's sites in the structure's order."], "caution": "Some of these results are doubtful; see the notes after them.", "structure": {"cell": {"a": 6.246, "c": 11.645}, "sites": [["Nb", "4c", 0, 0, 0], ["Nb", "16l", 0.1697, 0.6697, 0.1375], ["Si", "4a", 0, 0, 0.25], ["B", "8h", 0.3876, 0.8876, 0]], "relaxed_in": "r²SCAN", "starting_structure": "a calculated one from the Materials Project"}, "values": {"sites": {"Nb1": {"Vzz_1e21_V_per_m2": 6.32, "asymmetry": 0.0, "isotope": "93Nb", "quadrupole_coupling_size_MHz": 48.9, "highest_NQR_line_MHz": 8.15}, "Nb2": {"Vzz_1e21_V_per_m2": -5.23, "asymmetry": 0.02, "isotope": "93Nb", "quadrupole_coupling_size_MHz": 40.5, "highest_NQR_line_MHz": 6.74}, "Si": {"Vzz_1e21_V_per_m2": 1.24, "asymmetry": 0.0}, "B": {"Vzz_1e21_V_per_m2": 0.58, "asymmetry": 0.28, "Vzz_axis": "at right angles to c (towards a neighbouring B)", "isotope": "11B", "quadrupole_coupling_size_MHz": 0.566, "highest_NQR_line_MHz": 0.287}}}, "ground_state": {"method": "r²SCAN", "program": "dft", "energy_above_hull_meV_per_atom": 0, "magnetic_order": "none"}, "notes_on_the_results": {"notes": ["By Löwdin's projections, B's p orbital along the axis of Vzz holds 0.80 electrons, and the two across it 0.93 each on average. These counts move charge from anions to cations, so they compare only between sites with like neighbours, and to about 0.03 electron. In our tests an imbalance of under 0.2 electron followed the gradient poorly.", "At Nb1, Nb2 and Si, a coarser mesh of k-points may change the gradient by up to a quarter, or by 0.04 × 10²¹ V/m² where it is small."]}, "run_times": {"this_property": ["r²SCAN single point with electric field gradients (16 atoms, 800 k-points): 9 s on 16 vCPUs (AMD EPYC).", "r²SCAN single point with electric field gradients (16 atoms, 432 k-points): 17 s on 4 vCPUs (AMD EPYC).", "r²SCAN single point (16 atoms, 432 k-points): 28 s on 4 vCPUs (AMD EPYC).", "Together these used 5.4 vCPU-minutes."]}}